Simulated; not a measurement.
{"formula": "BaLaN4", "space_group": "C2", "property": "plasma frequency and Fermi velocity", "method": {"name": "r²SCAN", "program": "The DFT code and BoltzTraP2 26.3.1", "known_error": "In our tests on 28 metals, its plasma frequencies missed the measured ones by 13% in the median and were mostly too high, most of all in the magnets Fe and FeSn, at 1.7 and 2.6 times the measured."}, "notes": ["BoltzTraP2 interpolated the bands from 1524 irreducible k-points. The sums over the Fermi surface are at 300 K, without spin–orbit coupling. The plasma frequency is Drude's, unscreened. All electrons are taken to have one mean free path λ, which isn't calculated. Correlations that make electrons heavier are left out."], "values": {"plasma_frequency_eV": 4.58, "rms_fermi_velocity_1e5_m_per_s": 5.01, "resistivity_times_mean_free_path_1e-16_ohm_m2": 12.2, "lowest_plasma_frequency_eV": 2.5, "highest_plasma_frequency_eV": 5.33, "resistivity_times_mean_free_path_along_best_axis_1e-16_ohm_m2": 8.89, "resistivity_times_mean_free_path_along_worst_axis_1e-16_ohm_m2": 39.6}, "structure": {"cell": {"a": 6.852, "b": 4.218, "c": 6.98, "beta": 103.99}, "sites": [["Ba", "2a", 0, 0, 0], ["La", "2b", 0, 0.4072, 0.5], ["N", "4c", 0.195, 0.8363, 0.6808], ["N", "4c", 0.2059, 0.5607, 0.2255]], "relaxed_in": "r²SCAN", "starting_structure": "a calculated one from the Open Quantum Materials Database"}, "ground_state": {"method": "r²SCAN", "program": "dft", "energy_above_hull_meV_per_atom": 31, "magnetic_order": "none"}, "notes_on_the_results": {"notes": ["The plasma frequency is 5.33 eV at 4° from the normal to the bc plane, 5.32 along b and 2.50 at 4° from c, with a root mean square of 4.58. On their own k-mesh, these sums have 0.52 states per eV and atom at the Fermi level.", "The resistivity times λ is 8.89 × 10⁻¹⁶ Ω m² along b, 9.26 at 5° from the normal to the bc plane and 39.6 at 5° from c, with a harmonic mean of 12.2."]}, "run_times": {"this_property": ["r²SCAN single point with band energies (6 atoms, 500 k-points, bands at 209 k-points): 17 s on 4 vCPUs (AMD EPYC).", "r²SCAN single point with band energies, 4 runs (6 atoms, 500 k-points): from 8 s (bands at 320 k-points) to 20 s (bands at 1,524 k-points) on 16 vCPUs (AMD EPYC), summing to 50 s.", "BoltzTraP2, band interpolation and Boltzmann transport, 3 runs (6 atoms, 3 bands): from 5 s (209 irreducible k-points) to 13 s (1,524 irreducible k-points) on 4 vCPUs (AMD EPYC), summing to 23 s.", "Together these used 16 vCPU-minutes."]}}